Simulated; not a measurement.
{"formula": "C2H8NNaO6P2", "space_group": "P-1", "property": "point defect", "of": {"defect": "S on O's site", "site": ["O", "2i", 0.2413, 0.4721, 0.6332]}, "method": {"name": "r²SCAN+rVV10 supercell at one k-point, searched from several starting structures in PBEsol, corrected for its size, and set against HSE06's band edges", "program": "VASP 6.6.1, with our DFT code for the band edges and the permittivity, and pydefect 0.10.1 for the correction"}, "notes": ["An electron that might trap itself beside it wasn't sought. Only the nearest neighbours are listed, so longer bonds may be left out.", "The remaining notes are on the crystal's structure and ground state.", "The gap in r²SCAN+rVV10 is typically 20 to 30% too narrow, by our tests."], "caution": "Some of these results are doubtful; see the notes after them.", "values": {"stable_charges": null, "transition_levels": null, "formation_energy_with_fermi_level_at_valence_band_top_eV": null, "formation_energy_with_fermi_level_in_mid_gap_eV": null}, "structure": {"cell": {"a": 5.502, "b": 7.965, "c": 8.99, "alpha": 98.56, "beta": 101.96, "gamma": 101.45}, "sites": [["Na", "2i", 0.0506, 0.3711, 0.3499], ["C", "2i", 0.2536, 0.1966, 0.7687], ["C", "2i", 0.3002, 0.2928, 0.9362], ["P", "2i", 0.3483, 0.9878, 0.7675], ["P", "2i", 0.4044, 0.3437, 0.6532], ["O", "2i", 0.1703, 0.8855, 0.8591], ["O", "2i", 0.2413, 0.4721, 0.6332], ["O", "2i", 0.2728, 0.8823, 0.6045], ["O", "2i", 0.3138, 0.5941, 0.2754], ["O", "2i", 0.3485, 0.2223, 0.4852], ["O", "2i", 0.3742, 0.9749, 0.1481], ["N", "2i", 0.028, 0.844, 0.3009], ["H", "2i", 0.0824, 0.8962, 0.4183], ["H", "2i", 0.0983, 0.7314, 0.289], ["H", "2i", 0.1316, 0.9254, 0.2441], ["H", "2i", 0.23, 0.4118, 0.9389], ["H", "2i", 0.2014, 0.2111, 1.0031], ["H", "2i", 0.2473, 0.9162, 0.9757], ["H", "2i", 0.4998, 0.188, 0.4549], ["H", "2i", 0.5033, 0.328, 0.9927]], "relaxed_in": "r²SCAN+rVV10", "starting_structure": "a measured one from the Crystallography Open Database"}, "ground_state": {"method": "r²SCAN+rVV10", "program": "our DFT code", "energy_above_hull_meV_per_atom": 82, "magnetic_order": "none"}, "notes_on_the_results": {"notes": ["Charges from +2 to −2 were calculated, in a supercell of 120 atoms whose images lie 10.5 Å apart. There, at one mean-value k-point, away from Γ, VASP relaxed 19 defect structures with PBEsol, and then, with r²SCAN+rVV10, the best at each charge that the defect held. A relaxation stops, often at its first step in the second functional, once it is predicted to gain under 4 meV more in the first or 8 meV in the second, and that gain is counted. One that runs out of steps may have up to 50 meV left. The size correction (after Kumagai and Oba) uses a static permittivity of 3.8 to 5.0 by axis. Of three sites it is on the one that is lowest at a charge of 0, by 0.11 and 0.39 eV in PBEsol. Its other charges were started only there, and on another site its levels may differ. Of the six sites that O has, only three were calculated.", "The band edges are HSE06's, by our DFT code, 7.2 eV apart. Aligned by the mean electrostatic potential, HSE06's valence-band top lies 0.71 eV below r²SCAN+rVV10's, and its conduction-band bottom 0.42 eV above r²SCAN+rVV10's, whose gap is 6.10 eV with the supercell's settings. Unless it is said below, a deep level stays put while those edges move, so its depth changes by that edge's shift.", "The defect's levels aren't settled, since at a charge of −2 a run didn't finish or didn't settle.", "The study goes on without counting those runs of the defect, so none of the numbers below is settled. That leaves no calculated state at a charge of −2, though one there may be stable. It may lie far lower, so any formation energy below may be far too high, and any charge beyond those that were calculated is a guess. As the Fermi level rises through the gap, the defect's charge goes from +1 to 0, then −1. (+1/0) lies 1.04 eV above the valence-band top and 6.19 eV below the conduction-band bottom. (0/−1) lies 7.01 eV above the valence-band top and 0.22 eV below the conduction-band bottom.", "At a charge of 0, it has 1 P at 1.95 Å, where O had 1 P at 1.50 Å, and lies 0.6 Å off the site. At a charge of −1, with one unpaired electron and 81% of the atoms' spin on one P, one S and one C, it has 1 P at 2.06 Å and 1 H at 2.48 Å, where O had 1 P at 1.50 Å, and lies 1.0 Å off the site. At a charge of +1, with one unpaired electron and 75% of the atoms' spin on one S, it has 1 P at 2.07 Å, where O had 1 P at 1.50 Å, and lies 0.4 Å off the site, and one Na atom has moved 1.2 Å away from the defect's site.", "Formation energy, not settled: 0.53 eV with the Fermi level in mid-gap (−0.51 eV at the valence-band top and 0.31 eV at the conduction-band bottom), with chemical potentials, counted from the elements at 0 K, of −0.06 eV for S and −2.85 eV for O, in equilibrium with elemental C, solid CH₄ from the Materials Project, solid (NH₄)₄P₄O₁₂ from the Materials Project and solid (NH₄)₂P₂S₆ from our own calculations. By these energies the crystal can't form from H₂, N₂ and O₂ at 1000 K and 1 bar (−0.71 eV for H, −1.03 eV for N and −1.10 eV for O), so, of the growths that its competing phases allow, the one that needs the least of those gases is taken, whether or not it is the best. Where the energy is below zero, the defect would form until it had moved the Fermi level. These energies put the crystal 82 meV per atom above its competing phases of other formulas, so it is taken as level with them, which narrows the chemical potentials' range or fixes them.", "At a charge of +1 the defect can capture an electron from the conduction-band bottom, which frees 6.19 eV. Its luminescence isn't settled, since its levels aren't, so these numbers are only for information. The atoms then move, by 4.5 amu^½ Å in mass-weighted distance, and give 1.45 eV to phonons, so the emission peaks at 4.73 eV. Of that relaxation, 0.35 eV is the correction for the cell's size, mostly for the ions' polarisation beyond it. The motion and its forces are only those within the cell. By the forces that set off that motion, the phonons' mean energy is 88 meV, and so the Huang–Rhys factor is 17. That makes the band 0.84 eV wide at half its height in the cold, and 0.87 eV at 300 K. The two states' parabolas cross 3.9 eV up, which is the classical barrier to capture without light. Any error in HSE06's gap passes into these energies.", "At a charge of −2 at least one starting structure didn't settle, or rearranged the whole cell, and is left out."], "on_the_method": {"known_error": "This sort of defect wasn't checked systematically, but donors' levels deeper than 0.1 eV were 0.4 eV from measured ones on average, and anion vacancies' 0.6 eV; formation energies were 0.5 eV off for Schottky and Frenkel pairs, nearly all in halides, and a like calculation of neutral oxygen vacancies was 0.8 eV off."}}, "run_times": {"this_property": ["Our DFT code, r²SCAN single point, 2 runs (40 atoms): 6 s (24 k-points) and 15 s (112 k-points) on 16 vCPUs (AMD EPYC).", "Our DFT code, r²SCAN single point with band energies, 2 runs (40 atoms, 24 k-points): 11 s (bands at 15 k-points) and 19 s (bands at 112 k-points) on 16 vCPUs (AMD EPYC).", "Our DFT code, HSE06 single point with band energies (40 atoms, 16 k-points, bands at 1 k-point): 1.8 min on 16 vCPUs (AMD EPYC).", "Our DFT code, r²SCAN single point with band energies (40 atoms, 72 k-points, bands at 4 k-points): 13 s on 16 vCPUs (AMD EPYC).", "Our DFT code, r²SCAN DFPT Γ-point phonons, permittivity and Born charges with their ground state (40 atoms, 24 k-points, further k-points of its own for the field's response): 93 s on 16 vCPUs (AMD EPYC).", "pydefect, finite-size charge corrections, 18 runs: 2 to 3 s each on 4 vCPUs (AMD EPYC), summing to 51 s.", "Its runs, timed or not, include those on the perfect crystal, and any on an element, but not those behind its hull of competing phases."]}}